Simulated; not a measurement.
{"material": "amorphous Ta₅₂Ni₄₈", "family": "amorphous metals", "design": {"base": "Ta", "second": "Ni", "second_percent": 48, "third": null, "third_percent": 0, "fourth": null, "fourth_percent": 0}, "nominal_atomic_percent": {"Ni": 48.0, "Ta": 52.0}, "method": "One cell of this glass, which learned potentials quenched from the melt and DFT then relaxed. One cell's values scatter about the glass's. So fast a quench leaves more disorder than a real glass has, and the composition may really crystallise or unmix. VASP then calculated the cells in r²SCAN at one k-point, without spin. A cell counts as relaxed if no force is over 0.15 eV/Å. For the moduli, our DFT code relaxed the atoms of this cell further, to a tolerance of 0.01 eV/Å, in r²SCAN at one k-point, at VASP's volume and with spin treated as in VASP. No atom moved by more than 0.03 Å. Our DFT code then relaxed the atoms again under each of six strains, at ±1%. A cell gives no moduli if an atom then moves by over 0.15 Å. One k-point is coarse for a metal, so a finer mesh could move the moduli either way. The moduli are Voigt's averages, an upper bound. Neighbours are counted within the mean of their solid-angle shells, and their means are over the atoms. The mean bond length averages each kind of bond's median. The formation energy is from the elements' crystals and molecules, whose runs had their own cutoff and k-meshes, with no correction.", "check_against_measurements": {"summary": "Against measurements on amorphous metals, this method's mean error, and its root-mean-square error in a change, were: density 3% high and 9% (31 cases); Young's modulus 9% low and 17% (58 cases, and 2 with no value). Over amorphous materials of all sorts, they were 1% high and 2% for 50 bond lengths, and 1% high and 13% for 53 coordination numbers. No formation energy or thermal conductivity was compared. Magnetisations were compared almost only for alloys rich in Fe, Co and Ni. The spins start parallel, so a dilute alloy can keep a moment here and really be no ferromagnet, as Co₄₅Y₅₅ did, with 0.12 T. Moduli for which DFT relaxed the atoms under strain, as here, weren't compared with measurements. In those that were, a learned potential proposed how the atoms shift, which relaxes them less fully, and so gives stiffer values. So this record's method is probably further below measured moduli, on average, than that comparison shows.", "properties": {"density": {"bar": "missed, with an error in a change of 9%, against a bar of 5.5% and 80% for predicting no change", "least_change_taken_as_resolved": "10%"}, "Young's modulus": {"bar": "unchecked", "least_change_taken_as_resolved": "22%"}}}, "atoms_in_the_cell": {"Ni": 48, "Ta": 52}, "density_g_per_cm3": 13.941, "youngs_modulus_gpa": 120.517, "mean_coordination": 12.24, "mean_bond_length_angstrom": 2.749, "formation_energy_ev_per_atom": -0.083, "bulk_modulus_gpa": 212.046, "shear_modulus_gpa": 42.88, "failures": [], "structure_from_the_learned_potential": {"cubic_cell_side_angstrom": 11.352, "positions_angstrom": {"Ni": [[5.281, 11.065, 4.957], [10.093, 0.646, 6.591], [10.809, 1.526, 1.563], [5.339, 6.708, 4.629], [5.555, 1.528, 8.388], [10.398, 8.235, 2.987], [8.382, 10.365, 0.216], [1.438, 2.225, 2.851], [8.821, 9.86, 6.65], [3.239, 8.736, 10.201], [8.538, 2.654, 1.403], [10.092, 8.579, 10.705], [3.21, 6.941, 2.917], [0.876, 3.846, 4.514], [7.303, 3.387, 7.959], [1.45, 1.395, 5.257], [0.034, 9.895, 7.278], [8.688, 2.781, 6.15], [3.133, 3.986, 10.799], [0.628, 8.133, 5.708], [4.644, 5.028, 6.433], [6.099, 3.137, 1.388], [5.459, 7.192, 7.019], [6.269, 10.703, 7.117], [4.646, 5.074, 1.565], [4.568, 0.269, 1.257], [2.889, 5.083, 4.679], [9.17, 1.174, 11.021], [7.662, 8.809, 9.953], [6.831, 0.853, 0.74], [4.224, 9.416, 6.464], [6.338, 6.926, 11.047], [2.784, 10.373, 8.269], [10.513, 7.832, 8.035], [9.848, 4.733, 5.069], [1.153, 5.186, 0.094], [5.47, 4.691, 10.793], [1.195, 2.914, 0.569], [2.007, 0.292, 1.045], [7.854, 0.983, 7.569], [4.978, 2.165, 10.724], [8.38, 9.199, 3.81], [3.026, 1.899, 9.035], [0.646, 0.0, 3.194], [3.481, 2.646, 4.229], [4.213, 9.032, 3.986], [4.412, 6.691, 9.231], [2.601, 5.476, 8.406]], "Ta": [[0.296, 6.515, 9.706], [9.709, 10.58, 9.126], [1.165, 7.828, 0.944], [3.117, 7.289, 5.535], [5.863, 1.542, 3.231], [10.313, 6.317, 1.214], [3.904, 0.733, 6.755], [11.122, 3.116, 6.559], [8.72, 0.262, 2.379], [4.56, 3.785, 8.647], [3.587, 2.512, 1.446], [7.611, 5.145, 1.201], [8.788, 6.522, 10.28], [9.601, 7.305, 5.654], [9.525, 5.042, 7.989], [5.739, 9.343, 0.077], [7.273, 5.377, 5.959], [10.44, 10.215, 4.741], [1.017, 3.6, 9.104], [3.198, 0.244, 3.476], [5.607, 7.412, 2.252], [6.583, 8.742, 5.382], [7.949, 7.863, 7.781], [3.375, 9.351, 1.402], [0.324, 1.082, 10.591], [10.121, 3.946, 10.954], [0.962, 0.86, 7.906], [5.215, 9.065, 8.667], [10.434, 3.993, 2.507], [3.496, 6.581, 0.071], [8.217, 8.275, 1.395], [10.928, 10.162, 1.198], [0.751, 5.722, 6.757], [9.734, 2.184, 8.742], [6.636, 5.649, 8.767], [7.912, 3.339, 3.812], [8.25, 6.335, 3.496], [6.925, 0.035, 9.694], [10.393, 1.785, 4.157], [2.138, 8.016, 7.973], [3.769, 11.309, 10.331], [5.92, 2.586, 5.985], [2.114, 4.768, 2.318], [1.983, 10.297, 5.728], [0.346, 6.273, 3.857], [2.614, 3.349, 6.554], [1.582, 8.969, 3.417], [7.376, 3.009, 10.418], [0.961, 9.735, 9.999], [5.276, 4.423, 3.794], [7.836, 0.403, 5.068], [6.202, 10.163, 2.729]]}}, "structure_relaxed_by_dft": {"cubic_cell_side_angstrom": 11.335, "positions_angstrom": {"Ni": [[5.292, 11.048, 4.947], [10.116, 0.592, 6.612], [10.783, 1.652, 1.567], [5.223, 6.698, 4.625], [5.559, 1.475, 8.332], [10.324, 8.223, 2.954], [8.34, 10.348, 0.265], [1.461, 2.21, 2.836], [8.838, 9.819, 6.785], [3.206, 8.665, 10.184], [8.53, 2.659, 1.414], [10.072, 8.554, 10.667], [3.221, 6.938, 2.879], [0.867, 3.851, 4.488], [7.346, 3.334, 7.934], [1.527, 1.449, 5.218], [0.105, 9.887, 7.361], [8.673, 2.695, 6.155], [3.122, 4.005, 10.703], [0.555, 8.14, 5.819], [4.633, 4.999, 6.401], [6.083, 3.102, 1.354], [5.337, 7.185, 7.005], [6.306, 10.625, 7.107], [4.701, 5.1, 1.552], [4.578, 0.283, 1.178], [2.892, 5.102, 4.703], [9.214, 1.141, 11.056], [7.661, 8.846, 9.903], [6.857, 0.885, 0.75], [4.2, 9.405, 6.418], [6.365, 6.909, 10.99], [2.743, 10.308, 8.237], [10.471, 7.832, 8.017], [9.838, 4.744, 5.128], [1.215, 5.26, 0.079], [5.459, 4.682, 10.761], [1.192, 3.022, 0.609], [2.002, 0.15, 1.122], [7.894, 0.919, 7.664], [5.01, 2.137, 10.661], [8.308, 9.138, 3.716], [3.025, 1.963, 9.015], [0.568, 0.024, 3.198], [3.51, 2.676, 4.193], [4.208, 9.076, 3.931], [4.424, 6.657, 9.262], [2.635, 5.466, 8.313]], "Ta": [[0.306, 6.544, 9.668], [9.777, 10.608, 9.181], [1.104, 7.817, 0.98], [2.962, 7.383, 5.415], [5.873, 1.537, 3.215], [10.294, 6.25, 1.2], [3.894, 0.701, 6.747], [11.102, 3.084, 6.541], [8.744, 0.295, 2.43], [4.608, 3.777, 8.59], [3.58, 2.547, 1.376], [7.56, 5.138, 1.206], [8.789, 6.504, 10.231], [9.545, 7.266, 5.678], [9.528, 4.969, 7.993], [5.665, 9.287, 0.014], [7.238, 5.381, 5.964], [10.355, 10.123, 4.753], [0.992, 3.664, 9.052], [3.248, 0.282, 3.415], [5.638, 7.412, 2.267], [6.553, 8.701, 5.31], [7.829, 7.824, 7.748], [3.392, 9.297, 1.434], [0.447, 1.131, 10.634], [10.126, 3.875, 10.992], [0.984, 0.89, 7.932], [5.145, 9.089, 8.631], [10.323, 4.039, 2.61], [3.479, 6.562, 0.125], [8.242, 8.201, 1.316], [10.901, 10.205, 1.157], [0.758, 5.701, 6.702], [9.767, 2.156, 8.784], [6.646, 5.578, 8.741], [7.887, 3.265, 3.842], [8.232, 6.291, 3.509], [6.893, 0.056, 9.756], [10.372, 1.722, 4.203], [2.172, 7.973, 7.939], [3.674, 11.312, 10.293], [5.866, 2.614, 5.965], [2.136, 4.741, 2.351], [1.922, 10.374, 5.692], [0.383, 6.314, 3.828], [2.612, 3.325, 6.539], [1.506, 9.025, 3.388], [7.403, 3.002, 10.397], [0.988, 9.736, 10.059], [5.339, 4.442, 3.738], [7.824, 0.375, 5.143], [6.23, 10.161, 2.611]]}}, "run_times": ["tight r²SCAN relaxation in our DFT code, 6 runs (100 atoms): 61 to 149 s each on 16 vCPUs (AMD EPYC, Intel Xeon).", "r²SCAN relaxations in our DFT code at a strain of each sign, 27 runs (100 atoms): 101 to 343 s each on 16 vCPUs (AMD EPYC, Intel Xeon)."]}